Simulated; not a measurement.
{"formula": "Sc2Zn15Al2", "space_group": "R-3m", "property": "relaxed structure and formation energy", "method": {"name": "r²SCAN", "program": "dft", "known_error": "On alloys and other crystals with few anions or none in our tests, it missed measured formation enthalpies by 0.05 eV per atom and volumes by 1.5% on average. Its competing phases and elements may have used any of our builds. Put on one zero, their energies agreed within 0.13 meV per atom in nine of ten, but about one magnetic run in fifty ended in another state."}, "notes": ["A learned potential took the relaxation's first steps, and DFT finished it. No distortion of lower symmetry was looked for, except any that an order of spins or orbitals brings, so the crystal may be unstable against one.", "The hull is built from a list of measured and predicted phases of these elements, in the same method. Most of those were relaxed by a learned potential and then loosely by DFT, which in a few left the potential's cell as it was.", "In our tests the cohesive energies of 22 transition metals missed by 0.4 eV per atom on average, and a compound carries its elements' errors in proportion.", "The states at the Fermi level are averaged over about 0.1 eV.", "A label such as Zn1 counts that element's sites, in the structure's order.", "The formation energy is relative to hcp Sc (ferromagnetic in r²SCAN, unlike the real metal; the moments lower that metal by about 40 meV per Sc atom), hcp Zn and fcc Al.", "Our list of phases has no other structure of this formula, so none was compared."], "structure": {"cell": {"a": 8.789, "c": 12.844}, "sites": [["Sc", "6c", 0, 0, 0.335], ["Zn", "9d", 0.5, 0, 0.5], ["Zn", "18f", 0.306, 0, 0], ["Zn", "18h", 0.1609, 0.8391, 0.4866], ["Al", "6c", 0, 0, 0.1012]], "relaxed_in": "r²SCAN", "before_relaxation": {"source": "a calculated one from the Alexandria database", "space_group": "R-3m", "cell": {"a": 8.927, "c": 12.981}, "sites": [["Sc", "6c", 0, 0, 0.335], ["Zn", "9d", 0.5, 0, 0.5], ["Zn", "18f", 0.3089, 0, 0], ["Zn", "18h", 0.1603, 0.8397, 0.4871], ["Al", "6c", 0, 0, 0.1009]]}}, "values": {"formation_energy_eV_per_atom": -0.206, "energy_above_hull_meV_per_atom": 8, "cohesive_energy_eV_per_atom": 2.17, "band_gap_eV": 0.0, "states_at_fermi_level_per_eV_per_atom": 0.19, "unenhanced_sommerfeld_coefficient_mJ_per_K2_per_mol_of_atoms": 0.46, "density_g_per_cm3": 6.52, "volume_Å3_per_atom": 15.07, "magnetic_order": "none", "dimensions_of_bonding": 3, "is_polar": false, "nearest_neighbours_Å": {"Zn–Zn": 2.47, "Al–Al": 2.6, "Sc–Al": 3.0}, "neighbours": {"Sc": "1 Al at 3.00 Å and 18 Zn at 3.06 to 3.35 Å", "Zn1": "8 Zn (4 at 2.54 and 4 at 2.59 Å), 2 Al at 2.67 Å and 2 Sc at 3.33 Å [icosahedron]", "Zn2": "8 Zn (2 at 2.54, 2 at 2.61 and 4 at 2.69 Å), 2 Al at 2.99 Å and 2 Sc at 3.06 Å", "Zn3": "8 Zn at 2.47 to 2.69 Å, 1 Al at 2.81 Å and 3 Sc (1 at 3.13, 1 at 3.29 and 1 at 3.35 Å) [distorted icosahedron]", "Al": "1 Al at 2.60 Å, 12 Zn (3 at 2.67, 3 at 2.81 and 6 at 2.99 Å) and 1 Sc at 3.00 Å"}, "lowest_mixture_of_other_formulas": [{"formula": "ScZn12", "space_group": "I4/mmm", "share_of_atoms": 0.717, "formation_energy_eV_per_atom": -0.163, "structure_is_from": "the Materials Project"}, {"formula": "Sc2Zn17", "space_group": "R-3m", "share_of_atoms": 0.143, "formation_energy_eV_per_atom": -0.212, "structure_is_by_analogy": true}, {"formula": "ScAl3", "space_group": "Pm-3m", "share_of_atoms": 0.14, "formation_energy_eV_per_atom": -0.481, "structure_is_from": "the Materials Project"}], "energy_above_that_mixture_meV_per_atom": 8}, "notes_on_the_results": {"notes": ["The relaxed crystal is itself among the listed phases, one from Alexandria.", "No lower state came from starting with parallel or opposed spins.", "Its electrons could fill whole bands, but these overlap the next by at least 0.96 eV."]}, "run_times": {"relaxation_and_ground_state": ["The learned potential PET-MAD, first guess at the structure, which DFT may not use (19 atoms): 12 s on 4 vCPUs (Intel Xeon).", "r²SCAN single point, 3 runs (19 atoms): from 12 s (112 k-points, light settings) to 17 s (32 k-points, spin-polarised) on 4 vCPUs (AMD EPYC), summing to 41 s.", "r²SCAN single point, 9 runs: from 9 s (19 atoms, 112 k-points, spin-polarised, light settings) to 26 s (38 atoms, 56 k-points, spin-polarised, light settings) on 16 vCPUs (AMD EPYC), summing to 2.2 min.", "r²SCAN relaxation (19 atoms, 175 k-points, 4 steps): 13 s on 16 vCPUs (AMD EPYC).", "r²SCAN single point with band energies (19 atoms, 175 k-points, bands at 98 k-points): 19 s on 16 vCPUs (AMD EPYC).", "Together these used 48 vCPU-minutes."]}}